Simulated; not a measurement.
{"formula": "Tl2NiSnO6", "space_group": "C2", "property": "altermagnetism and spin splitting", "method": {"name": "r²SCAN+U (U = 2.4 eV on Ni)", "program": "dft", "known_error": "Its classing of a given order agreed with a second analysis for all 137 antiferromagnets in our tests, so it is as sure as the calculated order and structure."}, "notes": ["These values belong to the calculated collinear order, which may well not be the real one, and another order would have others.", "The values leave out spin–orbit coupling.", "The remaining notes are on the crystal's structure and ground state.", "In our tests on oxides of divalent Mn or Ni, the gap in r²SCAN with a U was mostly too narrow, by up to 1.8 eV.", "r²SCAN+U can choose the wrong magnetic order, or give one to a crystal that really has none."], "values": {"is_altermagnet": false, "largest_spin_moment_within_a_sphere_μB": 1.7}, "structure": {"cell": {"a": 9.671, "b": 5.601, "c": 5.385, "beta": 122.9}, "sites": [["Tl", "4c", 0.2499, 0, 0.2201], ["Ni", "2a", 0, 0.4874, 0], ["Sn", "2b", 0, 0.987, 0.5], ["O", "4c", 0.0759, 0.2402, 0.8231], ["O", "4c", 0.0764, 0.7378, 0.8302], ["O", "4c", 0.2435, 0.9675, 0.6034]], "relaxed_in": "r²SCAN+U (U = 2.4 eV on Ni)", "starting_structure": "a calculated one from the Alexandria database"}, "ground_state": {"method": "r²SCAN+U", "program": "dft", "energy_above_hull_meV_per_atom": 52, "magnetic_order": "antiferromagnetic"}, "notes_on_the_results": {"notes": ["In the calculated order, spins are opposed in all of the Ni–Ni pairs at 5.38 Å and in 2/3 at 5.59 Å. The real crystal's pattern can be another.", "It isn't an altermagnet, since a translation takes one spin's atoms to the other's, which makes the two spins' bands the same at every k-point. None of the orders that were searched is one."]}}